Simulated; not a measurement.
{"formula": "CaLaAl3O7", "space_group": "Cmm2", "property": "Raman spectrum", "method": {"name": "harmonic modes at Γ, from force constants, Born charges and Raman tensors by perturbation theory in r²SCAN, with Placzek's formula for a powder's areas at 532 nm and 300 K, off resonance", "program": "The DFT code, with our own scripts for the modes, their symmetries and their areas", "known_error": "In our tests on 40 insulators, half of 110 measured Raman lines were met within 1.4%, and nine in ten within 7%; the line of largest area was the one that is measured strongest in 8 of 10 crystals (whose spectra we took from memory), and no efficiency was set against a measured one."}, "notes": ["Strongest means of largest area. Widths aren't calculated, and a narrow line may stand taller.", "Only a few kinds of bond are examined in naming a mode's motion, so it may also stretch others.", "Stability away from Γ wasn't calculated.", "The remaining notes are on the crystal's structure and ground state.", "The gap in r²SCAN is typically 20 to 30% too narrow, by our tests."], "structure": {"cell": {"a": 10.894, "b": 11.169, "c": 5.151}, "sites": [["Ca", "4d", 0.1588, 0, 0], ["La", "4e", 0, 0.3353, 0.0237], ["Al", "4c", 0.25, 0.25, 0.5251], ["Al", "4d", 0.3523, 0, 0.5559], ["Al", "4e", 0, 0.1396, 0.4767], ["O", "2a", 0, 0, 0.3288], ["O", "2b", 0, 0.5, 0.6917], ["O", "4d", 0.3586, 0, 0.2191], ["O", "4e", 0, 0.1406, 0.813], ["O", "8f", 0.1238, 0.2151, 0.3284], ["O", "8f", 0.2126, 0.3755, 0.7154]], "relaxed_in": "r²SCAN", "starting_structure": "a calculated one from the Alexandria database"}, "values": {"lines_allowed_by_symmetry": 69, "strongest_line_cm-1": 604, "strongest_line_percent_of_area": 21, "strongest_line_efficiency_1e-9_per_cm_per_sr": 25, "total_efficiency_1e-9_per_cm_per_sr": 120, "lines": [{"frequency_cm-1": 68, "symmetry": "A2", "area_percent_of_strongest": 24, "kinetic_energy_and_motion": "Ca 64%, O 33%"}, {"frequency_cm-1": 75, "symmetry": "A2", "area_percent_of_strongest": 15, "kinetic_energy_and_motion": "La 87%"}, {"frequency_cm-1": 82, "symmetry": "B2", "area_percent_of_strongest": "<1", "kinetic_energy_and_motion": "La 59%, O 32%"}, {"frequency_cm-1": 87, "symmetry": "B1", "area_percent_of_strongest": 17, "kinetic_energy_and_motion": "O 64%, Ca 23%"}, {"frequency_cm-1": 119, "symmetry": "B2", "area_percent_of_strongest": "<1", "kinetic_energy_and_motion": "O 35%, La 31%, Ca 20%"}, {"frequency_cm-1": 133, "symmetry": "B1", "area_percent_of_strongest": 3, "kinetic_energy_and_motion": "La 52%, O 27%, Al 18%"}, {"frequency_cm-1": 135, "symmetry": "A1", "area_percent_of_strongest": 7, "kinetic_energy_and_motion": "La 59%, Ca 31%"}, {"frequency_cm-1": 166, "symmetry": "B1", "area_percent_of_strongest": 1, "kinetic_energy_and_motion": "Ca 48%, O 32%, Al 19%"}, {"frequency_cm-1": 166, "symmetry": "A1", "area_percent_of_strongest": 4, "kinetic_energy_and_motion": "La 57%, O 19%, Ca 15%"}, {"frequency_cm-1": 169, "symmetry": "B2", "area_percent_of_strongest": "<1", "kinetic_energy_and_motion": "Ca 55%, O 19%, La 18%"}, {"frequency_cm-1": 180, "symmetry": "B2", "area_percent_of_strongest": "<1", "kinetic_energy_and_motion": "La 32%, Al 31%, O 31%"}, {"frequency_cm-1": 190, "symmetry": "B1", "area_percent_of_strongest": 5, "kinetic_energy_and_motion": "O 35%, Ca 33%, Al 29%"}, {"frequency_cm-1": 195, "symmetry": "A2", "area_percent_of_strongest": 5, "kinetic_energy_and_motion": "O 60%, Al 27%"}, {"frequency_cm-1": 204, "symmetry": "A1", "area_percent_of_strongest": 1, "kinetic_energy_and_motion": "O 49%, Ca 25%, La 16%"}, {"frequency_cm-1": 210, "symmetry": "B1", "area_percent_of_strongest": 5, "kinetic_energy_and_motion": "O 49%, Ca 37%"}, {"frequency_cm-1": 212, "symmetry": "B2", "area_percent_of_strongest": 6, "kinetic_energy_and_motion": "O 66%, Al 23%"}, {"frequency_cm-1": 215, "symmetry": "A2", "area_percent_of_strongest": "<1", "kinetic_energy_and_motion": "O 62%"}, {"frequency_cm-1": 220, "symmetry": "A1", "area_percent_of_strongest": 5, "kinetic_energy_and_motion": "O 54%, Al 20%"}, {"frequency_cm-1": 220, "symmetry": "A2", "area_percent_of_strongest": 26, "kinetic_energy_and_motion": "O 73%, Al 24%"}, {"frequency_cm-1": 224, "symmetry": "B2", "area_percent_of_strongest": 6, "kinetic_energy_and_motion": "O 72%, Al 15%"}, {"frequency_cm-1": 238, "symmetry": "A1", "area_percent_of_strongest": 2, "kinetic_energy_and_motion": "Ca 62%, O 23%"}, {"frequency_cm-1": 250, "symmetry": "B1", "area_percent_of_strongest": 7, "kinetic_energy_and_motion": "O 67%, Ca 25%"}, {"frequency_cm-1": 255, "symmetry": "A2", "area_percent_of_strongest": 2, "kinetic_energy_and_motion": "O 85%"}, {"frequency_cm-1": 264, "symmetry": "B1", "area_percent_of_strongest": 2, "kinetic_energy_and_motion": "O 84%"}, {"frequency_cm-1": 268, "symmetry": "A1", "area_percent_of_strongest": 2, "kinetic_energy_and_motion": "O 64%, Al 27%"}, {"frequency_cm-1": 278, "symmetry": "B2", "area_percent_of_strongest": 17, "kinetic_energy_and_motion": "O 87%"}, {"frequency_cm-1": 285, "symmetry": "A1", "area_percent_of_strongest": 17, "kinetic_energy_and_motion": "O 86%"}, {"frequency_cm-1": 287, "symmetry": "B1", "area_percent_of_strongest": 11, "kinetic_energy_and_motion": "O 63%, Al 30%"}, {"frequency_cm-1": 298, "symmetry": "A2", "area_percent_of_strongest": 12, "kinetic_energy_and_motion": "O 78%, Al 22%"}, {"frequency_cm-1": 305, "symmetry": "B2", "area_percent_of_strongest": 23, "kinetic_energy_and_motion": "O 72%, Al 25%"}, {"frequency_cm-1": 305, "symmetry": "A1", "area_percent_of_strongest": 9, "kinetic_energy_and_motion": "O 52%, Al 28%, Ca 19%"}, {"frequency_cm-1": 332, "symmetry": "A1", "area_percent_of_strongest": 11, "kinetic_energy_and_motion": "O 65%, Al 28%"}, {"frequency_cm-1": 332, "symmetry": "B1", "area_percent_of_strongest": 2, "kinetic_energy_and_motion": "O 60%, Al 38%"}, {"frequency_cm-1": 347, "symmetry": "B2", "area_percent_of_strongest": 5, "kinetic_energy_and_motion": "O 64%, Al 36%"}, {"frequency_cm-1": 355, "symmetry": "A1", "area_percent_of_strongest": 16, "kinetic_energy_and_motion": "O 68%, Al 23%"}, {"frequency_cm-1": 371, "symmetry": "B1", "area_percent_of_strongest": 1, "kinetic_energy_and_motion": "O 70%, Al 30%"}, {"frequency_cm-1": 384, "symmetry": "B2", "area_percent_of_strongest": 2, "kinetic_energy_and_motion": "O 69%, Al 30%"}, {"frequency_cm-1": 386, "symmetry": "A2", "area_percent_of_strongest": 8, "kinetic_energy_and_motion": "O 60%, Al 38%"}, {"frequency_cm-1": 395, "symmetry": "A2", "area_percent_of_strongest": 1, "kinetic_energy_and_motion": "O 66%, Al 31%"}, {"frequency_cm-1": 414, "symmetry": "B1", "area_percent_of_strongest": 3, "kinetic_energy_and_motion": "O 57%, Al 41%"}, {"frequency_cm-1": 424, "symmetry": "A1", "area_percent_of_strongest": 10, "kinetic_energy_and_motion": "O 81%, Al 16%"}, {"frequency_cm-1": 430, "symmetry": "B2", "area_percent_of_strongest": 4, "kinetic_energy_and_motion": "O 59%, Al 39%"}, {"frequency_cm-1": 477, "symmetry": "A1", "area_percent_of_strongest": 6, "kinetic_energy_and_motion": "O 86%"}, {"frequency_cm-1": 491, "symmetry": "B2", "area_percent_of_strongest": "<1", "kinetic_energy_and_motion": "O 89%"}, {"frequency_cm-1": 505, "symmetry": "B1", "area_percent_of_strongest": 1, "kinetic_energy_and_motion": "O 87%"}, {"frequency_cm-1": 560, "symmetry": "A2", "area_percent_of_strongest": 1, "kinetic_energy_and_motion": "O 80%, Al 20%; stretches Al–O"}, {"frequency_cm-1": 584, "symmetry": "A1", "area_percent_of_strongest": "<1", "kinetic_energy_and_motion": "Al 53%, O 47%"}, {"frequency_cm-1": 599, "symmetry": "B1", "area_percent_of_strongest": "<1", "kinetic_energy_and_motion": "O 70%, Al 29%; stretches Al–O"}, {"frequency_cm-1": 604, "symmetry": "A1", "area_percent_of_strongest": 100, "kinetic_energy_and_motion": "O 83%, Al 17%"}, {"frequency_cm-1": 614, "symmetry": "B2", "area_percent_of_strongest": 3, "kinetic_energy_and_motion": "O 67%, Al 33%; stretches Al–O"}, {"frequency_cm-1": 617, "symmetry": "A1", "area_percent_of_strongest": 2, "kinetic_energy_and_motion": "O 67%, Al 33%"}, {"frequency_cm-1": 645, "symmetry": "A2", "area_percent_of_strongest": 2, "kinetic_energy_and_motion": "Al 58%, O 42%; stretches Al–O"}, {"frequency_cm-1": 650, "symmetry": "B1", "area_percent_of_strongest": 8, "kinetic_energy_and_motion": "Al 70%, O 30%; stretches Al–O"}, {"frequency_cm-1": 671, "symmetry": "B2", "area_percent_of_strongest": "<1", "kinetic_energy_and_motion": "Al 67%, O 33%; stretches Al–O"}, {"frequency_cm-1": 688, "symmetry": "A1", "area_percent_of_strongest": "<1", "kinetic_energy_and_motion": "Al 55%, O 45%; stretches Al–O"}, {"frequency_cm-1": 758, "symmetry": "B1", "area_percent_of_strongest": 4, "kinetic_energy_and_motion": "O 56%, Al 44%; stretches Al–O"}, {"frequency_cm-1": 760, "symmetry": "B2", "area_percent_of_strongest": 6, "kinetic_energy_and_motion": "O 59%, Al 41%; stretches Al–O"}, {"frequency_cm-1": 760, "symmetry": "A1", "area_percent_of_strongest": 12, "kinetic_energy_and_motion": "O 63%, Al 37%; stretches Al–O"}, {"frequency_cm-1": 777, "symmetry": "A1", "area_percent_of_strongest": 6, "kinetic_energy_and_motion": "O 52%, Al 48%; stretches Al–O"}, {"frequency_cm-1": 785, "symmetry": "B1", "area_percent_of_strongest": 5, "kinetic_energy_and_motion": "O 69%, Al 31%; stretches Al–O"}, {"frequency_cm-1": 786, "symmetry": "B2", "area_percent_of_strongest": 4, "kinetic_energy_and_motion": "O 69%, Al 31%; stretches Al–O"}, {"frequency_cm-1": 792, "symmetry": "A2", "area_percent_of_strongest": 2, "kinetic_energy_and_motion": "O 74%, Al 26%; stretches Al–O"}, {"frequency_cm-1": 805, "symmetry": "B1", "area_percent_of_strongest": 1, "kinetic_energy_and_motion": "O 72%, Al 28%; stretches Al–O"}, {"frequency_cm-1": 828, "symmetry": "B2", "area_percent_of_strongest": "<1", "kinetic_energy_and_motion": "O 72%, Al 28%; stretches Al–O"}, {"frequency_cm-1": 837, "symmetry": "A1", "area_percent_of_strongest": 1, "kinetic_energy_and_motion": "O 78%, Al 21%; stretches Al–O"}, {"frequency_cm-1": 851, "symmetry": "A1", "area_percent_of_strongest": 2, "kinetic_energy_and_motion": "O 80%, Al 20%; stretches Al–O"}, {"frequency_cm-1": 852, "symmetry": "A2", "area_percent_of_strongest": "<1", "kinetic_energy_and_motion": "O 76%, Al 23%; stretches Al–O"}, {"frequency_cm-1": 902, "symmetry": "B1", "area_percent_of_strongest": "<1", "kinetic_energy_and_motion": "O 78%, Al 22%; stretches Al–O"}, {"frequency_cm-1": 926, "symmetry": "B2", "area_percent_of_strongest": "<1", "kinetic_energy_and_motion": "O 76%, Al 24%; stretches Al–O"}], "optical_modes_by_where_symmetry_allows_them": {"Raman": "13A2", "Raman and infrared": "20A1 + 18B1 + 18B2"}, "mean_electronic_permittivity": 3.13}, "ground_state": {"method": "r²SCAN", "program": "dft", "energy_above_hull_meV_per_atom": 13, "magnetic_order": "none"}, "notes_on_the_results": {"notes": ["In the vibration at 604 cm⁻¹, with the largest move of an atom taken as 0.1 Å, the first-order changes of length include 0.00 to +0.08 Å for Al–O (1.73 to 1.76 Å long, and changing most at 1.76), −0.07 to −0.01 Å for Ca–O (2.42 to 2.53 Å long, and changing most at 2.42) and −0.07 to −0.02 Å for La–O (2.43 to 2.84 Å long, and changing most at 2.47).", "For the three strongest lines, the sites with at least 15% of the kinetic energy are: O6 (33%) and O5 (25%) in the A1 line at 604 cm⁻¹; O4 (38%) and O3 (23%) in the A2 line at 220 cm⁻¹; Ca (64%) and O5 (21%) in the A2 line at 68 cm⁻¹. An element's sites are numbered in the structure's order.", "Polar modes are given at their transverse frequencies, with only the Raman area that is scattered within about 15 cm⁻¹ of those. Their longitudinal and oblique waves scatter at other frequencies, up to 947 cm⁻¹, and are left out of the lines, the total and the shares."]}, "run_times": {"this_property": ["r²SCAN DFPT Γ-point phonons, permittivity and Born charges with their ground state (24 atoms, 32 k-points, further k-points of its own for the field's response): 1.9 min on 16 vCPUs (Intel Xeon).", "r²SCAN DFPT Raman tensors and χ⁽²⁾ with their ground state (24 atoms, 12 k-points, 36-point k-mesh for the density and further k-points of its own for the field's response): 37 s on 16 vCPUs (AMD EPYC).", "Together these used 41 vCPU-minutes."]}}